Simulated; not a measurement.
{"formula": "Cs4Y2O4(O2)", "space_group": "C2/m", "property": "relaxed structure and formation energy", "method": {"name": "r²SCAN", "program": "dft", "known_error": "On oxides and halides in our tests, it missed measured formation enthalpies by 0.07 eV per atom and volumes by 1% on average. Its competing phases and elements may have used any of our builds. Put on one zero, their energies agreed within 0.13 meV per atom in nine of ten, but about one magnetic run in fifty ended in another state."}, "notes": ["A learned potential took the relaxation's first steps, and DFT finished it. No distortion of lower symmetry was looked for, except any that an order of spins or orbitals brings, so the crystal may be unstable against one.", "The hull is built from a list of measured and predicted phases of these elements, in the same method. Most of those were relaxed by a learned potential and then loosely by DFT, which in a few left the potential's cell as it was.", "In our tests the cohesive energies of 22 transition metals missed by 0.4 eV per atom on average, and a compound carries its elements' errors in proportion.", "A label such as Cs1 counts that element's sites, in the structure's order.", "The formation energy is relative to bcc Cs, hcp Y (ferromagnetic in r²SCAN, unlike the real metal; the moments lower that metal by about 40 meV per Y atom) and O₂ molecules.", "The gap in r²SCAN is typically 20 to 30% too narrow, by our tests."], "values": {"formation_energy_eV_per_atom": -2.235, "energy_above_hull_meV_per_atom": 72, "cohesive_energy_eV_per_atom": 4.57, "band_gap_eV": 3.16, "gap_is_direct": false, "least_direct_gap_eV": 3.21, "density_g_per_cm3": 5.19, "volume_Å3_per_atom": 21.49, "magnetic_order": "none", "dimensions_of_bonding": 3, "is_polar": false, "nearest_neighbours_Å": {"O–O": 1.5, "Y–O": 2.19, "Cs–O": 2.79}, "neighbours": {"Cs1": "6 O (2 at 2.87 and 4 at 3.38 Å, the nearest two 180° apart)", "Cs2": "6 O (2 at 3.07 and 4 at 3.08 Å) [2 more O at 3.44 Å]", "Cs3": "6 O (2 at 2.79, 2 at 3.07 and 2 at 3.87 Å) and 8 Cs at 3.72 to 4.09 Å", "Y": "6 O (2 at 2.19, 2 at 2.31 and 2 at 2.44 Å)", "O1": "1 O at 1.50 Å, 2 Y at 2.44 Å and 5 Cs (2 at 2.87 to 3.07, 1 at 3.44 and 2 at 3.87 Å)", "O2": "2 Y at 2.19 and 2.31 Å (101° apart) and 4 Cs at 2.79 to 3.38 Å"}, "shortest_distances_of_other_pairs_Å": {"Y–Y": 3.47, "Cs–Y": 3.72}, "lowest_mixture_of_other_formulas": [{"formula": "CsYO2", "space_group": "P6_3/mmc", "share_of_atoms": 0.667, "formation_energy_eV_per_atom": -2.89, "structure_is_from": "the Materials Project"}, {"formula": "Cs2O2", "space_group": "Immm", "share_of_atoms": 0.333, "formation_energy_eV_per_atom": -1.144, "structure_is_from": "the Materials Project"}], "energy_above_that_mixture_meV_per_atom": 72}, "structure": {"cell": {"a": 6.345, "b": 12.085, "c": 6.978, "beta": 105.41}, "sites": [["Cs", "2a", 0, 0, 0], ["Cs", "2d", 0, 0.5, 0.5], ["Cs", "4g", 0, 0.3387, 0], ["Y", "4h", 0, 0.1923, 0.5], ["O", "4i", 0.0619, 0, 0.6079], ["O", "8j", 0.2429, 0.2061, 0.3072]], "relaxed_in": "r²SCAN", "before_relaxation": {"source": "a calculated one from the Alexandria database", "space_group": "C2/m", "cell": {"a": 6.423, "b": 12.249, "c": 7.031, "beta": 105.23}, "sites": [["Cs", "2a", 0, 0, 0], ["Cs", "2d", 0, 0.5, 0.5], ["Cs", "4g", 0, 0.3375, 0], ["Y", "4h", 0, 0.1931, 0.5], ["O", "4i", 0.0672, 0, 0.6064], ["O", "8j", 0.2442, 0.2059, 0.307]]}}, "notes_on_the_results": {"notes": ["Through its 6 O, Y shares edges with 3 Y. That count leaves out Cs.", "Another structure of this formula, one built by analogy with a form of Cs₂CeO₃, in space group Cmc2_1, lies 103 meV per atom above the crystal.", "No moments survive from a start with parallel spins.", "The band gap is indirect, from Γ to the zone-boundary point k = (0, 1, 0). The least direct gap lies at the zone-boundary point k = (0, 1, 0). Here k is in the reciprocal axes of the conventional cell."]}, "run_times": {"relaxation_and_ground_state": ["The learned potential PET-MAD, first guess at the structure, which DFT may not use (12 atoms): 13 s on 4 vCPUs (AMD EPYC).", "r²SCAN single point, 2 runs (12 atoms): 19 s (36 k-points, spin-polarised) and 27 s (160 k-points) on 4 vCPUs (Intel Xeon).", "r²SCAN relaxation (12 atoms, 36 k-points, 5 steps): 23 s on 4 vCPUs (Intel Xeon).", "r²SCAN single point with band energies, 2 runs (12 atoms, 36 k-points): 9 s (bands at 64 k-points) and 11 s (bands at 108 k-points) on 16 vCPUs (Intel Xeon).", "Together these used 11 vCPU-minutes."]}}